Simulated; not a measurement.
{"formula": "SrFeCoGe2", "space_group": "I-4m2", "property": "orbital make-up of the electronic states", "method": {"name": "r²SCAN, with Löwdin's projections of the states", "program": "our DFT code", "known_error": "In our tests on 61 crystals, our DFT code and VASP agreed within 0.05 eV on a centre and 1 point on a share nine times in ten, but another choice of orbitals often changes a share by 10 to 60% of itself, and typically moves a centre by 0.1 eV, or by 0.3 for an early metal's d and 0.7 for a metal's p."}, "notes": ["Our DFT code projects the states on free atoms' orbitals, made orthogonal by Löwdin's method, and our own script averages over energy, so counts and shares are approximate.", "A shell's centre is the mean energy of the middle 80% of its filled states, over all its element's atoms, and its marks are the means around their 10% and 90% points. Its count includes its share of the bonds, so a formally empty shell has one too.", "Energies are from the Fermi level, and states are counted down to −12 eV, or −17 for Ge 4s and Ge 4p. A shell may have gaps between its marks, so its centre is a mean and needn't be a level. Weight in a distant band can pull a mark far out, and the centre too.", "Densities of states are of both spins, and are converged to about 5%, except beside narrow peaks and in dips. Those at the Fermi level are averaged over about 0.1 eV, so beside a steep edge they take in its tail.", "The rest of the states lies in shells that aren't named, such as most elements' outer s, or in no orbital, as between the atoms. Most metals' empty p shells aren't projected on, so their neighbours' counts and shares take in part of that weight.", "The empty d shell of Sr is projected on for the shares, and not for the counts.", "The d shell of Sr is wide enough to take in part of the neighbours' states, so its weight at the Fermi level can be too high.", "The remaining notes are on the crystal's structure and ground state.", "r²SCAN puts the magnetic metals Cr, Fe and Co too low in energy beside many of their compounds, so one that has been made can seem unstable, most of all where that element is among its competing phases.", "r²SCAN can give a metal moments that are too large, or that the real one lacks, and can choose the wrong order."], "caution": "The crystal's structure or ground state is in some doubt; see the notes after the results.", "values": {"filled_shells": {"Fe 3d": {"electrons_per_atom": 6.8, "centre_eV": -2.52, "lower_mark_eV": -4.1, "upper_mark_eV": -0.6}, "Co 3d": {"electrons_per_atom": 7.9, "centre_eV": -2.01, "lower_mark_eV": -3.5, "upper_mark_eV": -0.6}, "Ge 4s": {"electrons_per_atom": 1.6, "centre_eV": -8.82, "lower_mark_eV": -10.1, "upper_mark_eV": -4.7}, "Ge 4p": {"electrons_per_atom": 3.4, "centre_eV": -2.83, "lower_mark_eV": -4.9, "upper_mark_eV": -0.9}}, "states_at_the_fermi_level_per_eV_per_atom": 0.43, "mean_states_per_eV_per_atom_in_ranges_from_the_fermi_level": {"−1.5 to 0 eV": 0.93, "−0.3 to 0 eV": 0.53, "0 to 0.3 eV": 0.41, "0 to 1.5 eV": 0.58}, "shares_at_the_fermi_level_percent": {"Fe 3d": 42, "Co 3d": 27, "Ge 4p": 16, "Sr 4d": 7, "Ge 4s": 3, "the rest": 5}, "states_at_the_fermi_level_per_eV_per_atom_of_its_element": {"Sr 4d": 0.15, "Fe 3d": 0.91, "Co 3d": 0.57, "Ge 4s": 0.028, "Ge 4p": 0.18}}, "structure": {"cell": {"a": 4.163, "c": 10.591}, "sites": [["Sr", "2a", 0, 0, 0], ["Fe", "2c", 0, 0.5, 0.25], ["Co", "2d", 0, 0.5, 0.75], ["Ge", "4e", 0, 0, 0.3622]], "relaxed_in": "r²SCAN", "starting_structure": "a calculated one from the Alexandria database"}, "ground_state": {"method": "r²SCAN", "program": "our DFT code", "energy_above_hull_meV_per_atom": 142, "magnetic_order": "antiferromagnetic"}, "notes_on_the_results": {"notes": ["Within 1.5 eV of the Fermi level the density of states, per eV and atom and averaged over about 0.1 eV, is highest (1.30) at −1.35 eV. It stays above half of that from −2.23 to −0.38 eV, which reaches beyond those 1.5 eV. Within 1.5 eV of the Fermi level it is lowest (0.36) at +0.10 eV.", "The remaining notes are on the crystal's structure and ground state.", "In its magnetic order, a distortion strains the crystal by up to 0.7%, which is averaged out in the structure that is given."]}, "run_times": {"this_property": ["Our DFT code, r²SCAN single point with density of states, 2 runs (10 atoms, 294 k-points, 1,859-point k-mesh for the density of states, spin-polarised): 2.5 to 2.8 min each on 16 vCPUs (AMD EPYC).", "Of these, the runs added for the analysis of the shells (methods run: r²SCAN) used 45 vCPU-minutes.", "Of these, the runs added for the analysis of the Fermi level (methods run: r²SCAN) used 39 vCPU-minutes.", "A calculation may also rest on runs that weren't added for it."]}}